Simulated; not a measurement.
{"formula": "Cu3ZnW4O16", "space_group": "P1", "property": "relaxed structure and formation energy", "method": {"name": "r²SCAN+U (U = 3 eV on Cu and 3 eV on W)", "program": "dft", "known_error": "On oxides, oxysalts and halides of mono- and divalent Cu in our tests, each left out of the fit of its elements' energies, it missed measured formation enthalpies by 0.02 eV per atom on average. Its competing phases and elements may have used any of our builds. Put on one zero, their energies agreed within 0.13 meV per atom in nine of ten, but about one magnetic run in fifty ended in another state."}, "notes": ["A learned potential took the relaxation's first steps, and DFT finished it. No distortion of lower symmetry was looked for, except any that an order of spins or orbitals brings, so the crystal may be unstable against one.", "The values with spin–orbit coupling rest on a further run, with no atom moved and the spins started along c. All the others leave it out.", "The hull is built from a list of measured and predicted phases of these elements, in the same method. Most of those were relaxed by a learned potential and then loosely by DFT, which in a few left the potential's cell as it was.", "The energies of the metals with a U, and of O₂, F₂ and Cl₂, each have a shift that is fitted to measured formation enthalpies.", "A label such as Cu1 counts that element's sites, in the structure's order.", "The formation energy is relative to Cu's fitted energy, hcp Zn, W's fitted energy and O₂'s fitted energy.", "Our list of phases has no other structure of this formula, so none was compared.", "The relaxed crystal is itself among the listed phases, one from the Materials Project.", "The formation energy isn't corrected for spin–orbit coupling.", "In our tests on ten oxides and oxychlorides of divalent Cu, the gap in r²SCAN with a U missed measured ones by 0.4 eV on average, and was from 1.0 too narrow to 0.4 too wide.", "r²SCAN+U can choose the wrong magnetic order, or give one to a crystal that really has none."], "caution": "Some of these results are doubtful; see the notes after them.", "structure": {"cell": {"a": 4.7, "b": 4.884, "c": 11.662, "alpha": 88.5, "beta": 84.22, "gamma": 87.77}, "sites": [["Cu", "1a", 0, 0, 0], ["Cu", "1a", 0.0012, 0.4896, 0.84], ["Cu", "1a", 0.9882, 0.9948, 0.502], ["Zn", "1a", 0.9839, 0.4809, 0.3288], ["W", "1a", 0.4724, 0.4957, 0.5825], ["W", "1a", 0.4941, 0.5072, 0.0833], ["W", "1a", 0.5116, 0.9893, 0.7577], ["W", "1a", 0.5099, -0.0034, 0.2603], ["O", "1a", 0.2332, 0.1484, 0.8614], ["O", "1a", 0.2328, 0.1461, 0.3631], ["O", "1a", 0.2361, 0.6627, 0.4905], ["O", "1a", 0.2553, 0.6747, 0.9939], ["O", "1a", 0.2741, 0.1879, 0.6252], ["O", "1a", 0.2774, 0.6733, 0.7288], ["O", "1a", 0.2881, 0.6852, 0.2281], ["O", "1a", 0.2928, 0.2, 0.1264], ["O", "1a", 0.7086, 0.2973, 0.718], ["O", "1a", 0.7043, 0.8122, 0.6119], ["O", "1a", 0.7213, 0.3093, 0.2219], ["O", "1a", 0.7236, 0.8201, 0.1134], ["O", "1a", 0.7447, 0.828, 0.3507], ["O", "1a", 0.7482, 0.8168, 0.8474], ["O", "1a", 0.7532, 0.3355, 0.4835], ["O", "1a", 0.7693, 0.3431, 0.9816]], "relaxed_in": "r²SCAN+U (U = 3 eV on Cu and 3 eV on W)", "before_relaxation": {"source": "a calculated one from the Materials Project", "space_group": "P1", "cell": {"a": 4.767, "b": 5.005, "c": 11.899, "alpha": 87.36, "beta": 83.97, "gamma": 86.48}, "sites": [["Cu", "1a", 0, 0, 0], ["Cu", "1a", 0.0019, 0.5047, 0.8427], ["Cu", "1a", 0.9939, 0.9947, 0.5022], ["Zn", "1a", 0.9832, 0.4853, 0.3312], ["W", "1a", 0.4876, 0.5023, 0.5884], ["W", "1a", 0.5022, 0.5131, 0.0879], ["W", "1a", 0.5039, 0.9984, 0.7568], ["W", "1a", 0.5074, 0.001, 0.2578], ["O", "1a", 0.2298, 0.1584, 0.8645], ["O", "1a", 0.2333, 0.1495, 0.3647], ["O", "1a", 0.243, 0.6702, 0.4955], ["O", "1a", 0.2588, 0.6828, 0.9963], ["O", "1a", 0.2794, 0.1957, 0.6289], ["O", "1a", 0.2795, 0.6827, 0.732], ["O", "1a", 0.2897, 0.6907, 0.23], ["O", "1a", 0.2964, 0.2061, 0.1285], ["O", "1a", 0.7091, 0.3061, 0.7198], ["O", "1a", 0.7103, 0.8191, 0.6133], ["O", "1a", 0.7226, 0.3148, 0.2226], ["O", "1a", 0.727, 0.8256, 0.1135], ["O", "1a", 0.7475, 0.8306, 0.3499], ["O", "1a", 0.7483, 0.8236, 0.8478], ["O", "1a", 0.7618, 0.3383, 0.4856], ["O", "1a", 0.7755, 0.3483, 0.9826]]}}, "values": {"formation_energy_eV_per_atom": -1.827, "energy_above_hull_meV_per_atom": 3, "band_gap_eV": 1.98, "density_g_per_cm3": 7.79, "volume_Å3_per_atom": 11.09, "magnetic_order": "antiferromagnetic", "kind_of_order_is_decided_in_this_method": true, "net_moment_μB_per_formula_unit": 0.0, "band_gap_with_spin_orbit_eV": 1.98, "dimensions_of_bonding": 3, "is_polar": true, "nearest_neighbours_Å": {"W–O": 1.77, "Cu–O": 1.95, "Zn–O": 2.0}, "neighbours": {"Cu1, Cu2 and Cu3": "6 O (4 at 1.95 to 2.03 and 2 at 2.31 to 2.46 Å) [CuO₆ octahedron, uneven bonds, angles 79 to 102°]", "Zn": "6 O (5 at 2.00 to 2.13 and 1 at 2.52 Å) [ZnO₆ octahedron, uneven bonds, angles 75 to 108°; 1 more O at 2.98 Å]", "W1, W2, W3 and W4": "6 O at 1.77 to 2.21 Å [WO₆ octahedron, uneven bonds, angles 74 to 104°]", "O1 and O16": "1 W at 1.84 to 1.85 Å and 2 Cu at 1.98 to 2.02 Å", "O2 and O15": "1 W at 1.82 to 1.83 Å, 1 Zn at 2.03 to 2.13 Å and 1 Cu at 1.98 to 2.03 Å", "O3": "1 W at 1.78 Å, 1 Cu at 1.96 Å (W–O–Cu 134°) and 1 Zn at 2.52 Å", "O4 and O14": "1 W at 1.77 to 1.78 Å and 2 Cu (1 at 1.95 and 1 at 2.44 to 2.46 Å)", "O5, O8 and O9": "2 W (1 at 1.82 to 1.84 and 1 at 2.15 to 2.20 Å) and 1 Cu at 2.31 to 2.37 Å", "O6, O10 and O12": "1 Cu at 1.97 to 1.98 Å and 2 W at 1.96 to 2.09 Å", "O7": "2 W at 1.94 and 2.06 Å and 1 Zn at 2.03 Å", "O11": "2 W at 1.87 and 2.21 Å and 1 Zn at 2.06 Å", "O13": "1 W at 1.77 Å, 1 Zn at 2.00 Å (W–O–Zn 131°) and 1 Cu at 2.38 Å"}, "shortest_distances_of_other_pairs_Å": {"Cu–Cu": 2.99, "Cu–Zn": 3.08, "W–W": 3.18, "Zn–W": 3.4, "Cu–W": 3.44}, "lowest_mixture_of_other_formulas": [{"formula": "CuWO4", "space_group": "P-1", "share_of_atoms": 0.75, "formation_energy_eV_per_atom": -1.744, "structure_is_from": "the Materials Project"}, {"formula": "ZnWO4", "space_group": "P2/c", "share_of_atoms": 0.25, "formation_energy_eV_per_atom": -2.089, "structure_is_from": "the Materials Project"}], "energy_above_that_mixture_meV_per_atom": 3}, "notes_on_the_results": {"notes": ["Through their 6 O, Cu1 and Cu2 each share edges with 2 Cu, and corners with 8 W. Through its 6 O, Cu3 shares edges with 2 Zn, and corners with 8 W. Through its 6 O, Zn shares edges with 2 Cu, and corners with 8 W. Through their 6 O, W1 and W2 each share edges with 2 W, and corners with 6 Cu and 2 Zn. Through its 6 O, W3 shares edges with 2 W, and corners with 8 Cu. Through its 6 O, W4 shares edges with 2 W, and corners with 4 Cu and 4 Zn.", "Occupations of the d shells' natural orbitals, out of 1 for each spin, with U = 3 eV on Cu and 3 eV on W: Cu1, majority 1.00 × 2, 0.99 × 3 and minority 1.00 × 2, 0.99, 0.98, 0.29; Cu2, majority 1.00 × 2, 0.99 × 2, 0.98 and minority 1.00 × 2, 0.99, 0.98, 0.29; Cu3, majority 1.00 × 2, 0.99 × 3 and minority 1.00 × 2, 0.99, 0.98, 0.28; W1, 0.39, 0.38, 0.35, 0.34, 0.33 in both spins. Other sites are left out.", "The electrons with a U may settle in several states, and this is the lowest that a search found in this cell.", "Whether the band gap is direct is left open, since the calculated cell, of 48 atoms, is nearly 4 copies of a smaller one, whose bands it folds together."]}, "run_times": {"relaxation_and_ground_state": ["The learned potential PET-MAD, first guess at the structure, which DFT may not use (24 atoms): 20 s on 4 vCPUs (AMD EPYC).", "r²SCAN+U single point, 6 runs (spin-polarised): from 28 s (48 atoms, 12 k-points, light settings) to 3.4 min (24 atoms, 192 k-points) on 4 vCPUs, summing to 13 min.", "r²SCAN+U single point, 2 runs (48 atoms, spin-polarised): 16 s (12 k-points, light settings) and 2.2 min (96 k-points) on 16 vCPUs (Intel Xeon).", "r²SCAN+U search for the lowest filling of the orbitals (24 atoms, 12 k-points, spin-polarised, light settings): 99 s on 4 vCPUs (Intel Xeon 6975P-C).", "r²SCAN+U search for the lowest filling of the orbitals (48 atoms, 6 k-points, spin-polarised, light settings): 16 s on 16 vCPUs (Intel Xeon).", "r²SCAN+U relaxation (24 atoms, 36 k-points, spin-polarised, 7 steps): 7 s on one H100 GPU.", "r²SCAN+U single point (24 atoms, 36 k-points, light settings): 20 s on 4 vCPUs (AMD EPYC).", "r²SCAN+U single point, 37 runs (spin-polarised): from 11 s (24 atoms, 36 k-points, light settings) to 2.6 min (48 atoms, 96 k-points) on 16 vCPUs (AMD EPYC), summing to 19 min.", "r²SCAN+U single point with band energies, 3 runs (48 atoms, spin-polarised): from 5 s (16 k-points, bands at 11 k-points) to 11 s (96 k-points, bands at 107 k-points) on one H100 GPU, summing to 24 s.", "r²SCAN+U+SOC single point with band energies (48 atoms, 16 k-points, bands at 11 k-points): 8.5 min on 16 vCPUs (AMD EPYC).", "Together these used 9.2 vCPU-hours and 31 s of an H100."]}}